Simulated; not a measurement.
{"formula": "BaPt2S3", "space_group": "P4_12_12", "property": "effective masses", "method": {"name": "r²SCAN without spin–orbit coupling or phonons, as the bare bands' conductivity masses, averaged over each edge's carriers at 300 K", "program": "The DFT code and BoltzTraP2 26.3.1", "known_error": "We have no test on bands as narrow as its holes', whose masses depend strongly on the functional, and whose real carriers often hop as small polarons, while in our tests the electrons' masses of 12 semiconductors were 8% off HSE06's."}, "notes": ["A carrier's mass is the harmonic mean over directions.", "The distance to the next band is the least at one k-point, among the states within 0.1 eV of the edge.", "Spin–orbit coupling on its heavy atoms can change the masses markedly.", "Spin–orbit coupling splits a degenerate valence top, and can make the holes' density-of-states mass lighter.", "The remaining notes are on the crystal's structure and ground state.", "The gap in r²SCAN is typically 20 to 30% too narrow, by our tests."], "values": {"electron_mass_mₑ": 1.4, "electron_masses_by_direction_mₑ": {"in the ab plane": 1.7, "along c": 1.0}, "electron_density_of_states_mass_mₑ": 1.3, "effective_density_of_conduction_states_at_300_K_per_cm3": 3.8e+19, "conduction_bottom_at": "Γ", "distance_to_the_next_conduction_band_eV": 0.0, "hole_mass_mₑ": 6.0, "hole_masses_by_direction_mₑ": {"in the ab plane": 4.3, "along c": 30}, "hole_density_of_states_mass_mₑ": 8.3, "effective_density_of_valence_states_at_300_K_per_cm3": 6e+20, "valence_top_at": "R", "distance_to_the_next_valence_band_eV": 0.0}, "structure": {"cell": {"a": 11.127, "c": 13.214}, "sites": [["Ba", "4a", 0.1057, 0.1057, 0], ["Ba", "8b", 0.1015, 0.6777, 0.9983], ["Pt", "4a", 0.3865, 0.3865, 0], ["Pt", "4a", 0.6108, 0.6108, 0], ["Pt", "8b", 0.0399, 0.3652, 0.1164], ["Pt", "8b", 0.1426, 0.2309, 0.3679], ["S", "4a", 0.9018, 0.9018, 0], ["S", "8b", 0.0946, 0.0984, 0.761], ["S", "8b", 0.105, 0.6756, 0.2314], ["S", "8b", 0.1118, 0.6801, 0.731], ["S", "8b", 0.1141, 0.6786, 0.4978]], "relaxed_in": "r²SCAN", "starting_structure": "a calculated one from the Materials Project"}, "ground_state": {"method": "r²SCAN", "program": "dft", "energy_above_hull_meV_per_atom": 0, "magnetic_order": "none"}, "notes_on_the_results": {"notes": ["Two bands meet at the valence top, to within 5 meV."]}, "run_times": {"this_property": ["r²SCAN single point with band energies, 9 runs (72 atoms, 8 k-points): from 26 s (bands at 1 k-point) to 17 min (bands at 160 k-points) on 16 vCPUs, summing to 65 min.", "BoltzTraP2, band interpolation and Boltzmann transport (72 atoms, 22 bands, 242 irreducible k-points): 4 s on 4 vCPUs (Intel Xeon).", "Together these used 17 vCPU-hours."]}}